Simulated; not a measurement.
{"formula": "Mn2Pd3", "space_group": "I4/mmm", "property": "magnetic moments under pressure", "method": {"name": "r²SCAN, from cells of slightly less and more volume with the shape and atoms relaxed, at 0 K", "program": "dft", "known_error": "In our tests of r²SCAN on three strongly magnetic metals, the net moment's fall with pressure was within 12% of the measured one in two of them, but three times too small in YFe₂, and in 29 crystals whose d ln m/d ln V was 1 or more, another meta-GGA found no magnetic order in half, and typically differed by a factor of two in the rest."}, "notes": ["r²SCAN can give V, Cr or Mn moments that are too large, or that the real metal lacks, and may then make it far too soft. In one test, on ten metals in which a third or more of the atoms were of those elements and had at least 1 μB, three bulk moduli were 24 to 43% below the measured ones, and the rest within 18%.", "The remaining notes are on the crystal's structure and ground state.", "r²SCAN can give a metal moments that are too large, or that the real one lacks, and can choose the wrong order.", "r²SCAN's large moments on Mn made several metals' volumes over 5% too large in our tests."], "values": {"log_moment_slope_with_log_volume": 0.39, "hydrostatic_bulk_modulus_GPa": 146}, "structure": {"cell": {"a": 2.85, "c": 18.179}, "sites": [["Mn", "4e", 0, 0, 0.3997], ["Pd", "2a", 0, 0, 0], ["Pd", "4e", 0, 0, 0.1953]], "relaxed_in": "r²SCAN", "starting_structure": "a calculated one from the Alexandria database"}, "ground_state": {"method": "r²SCAN", "program": "dft", "energy_above_hull_meV_per_atom": 18, "magnetic_order": "antiferromagnetic"}, "notes_on_the_results": {"notes": ["With 2% less and more volume (steps of 0.02 in ln V), and the shape and atoms relaxed, in the same magnetic order, the pressure changes by +3.08 and −2.78 GPa, which is a bulk modulus of 146 GPa. Each 1% of volume changes a by 0.39% and c by 0.21%.", "The integral of the spin density's size, which is 1.77 μB per atom, changes by −0.80% when squeezed and by +0.77% when stretched, so d ln m/d ln V is 0.39."]}, "run_times": {"this_property": ["r²SCAN relaxation in a fixed cell, 8 runs (10 atoms, 576 k-points, spin-polarised): from 13 s (1 step) to 1.9 min (3 steps) on 16 vCPUs (AMD EPYC), summing to 4.1 min."]}}